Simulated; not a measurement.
{"formula": "Mo6ZnSi", "space_group": "Pm-3", "property": "relaxed structure and formation energy", "method": {"name": "r²SCAN", "program": "dft", "known_error": "On alloys and other crystals with few anions or none in our tests, it missed measured formation enthalpies by 0.05 eV per atom and volumes by 1.5% on average. Its competing phases and elements may have used any of our builds. Put on one zero, their energies agreed within 0.13 meV per atom in nine of ten, but about one magnetic run in fifty ended in another state."}, "notes": ["A learned potential took the relaxation's first steps, and DFT finished it. No distortion of lower symmetry was looked for, except any that an order of spins or orbitals brings, so the crystal may be unstable against one.", "The hull is built from a list of measured and predicted phases of these elements, in the same method. Most of those were relaxed by a learned potential and then loosely by DFT, which in a few left the potential's cell as it was.", "In our tests the cohesive energies of 22 transition metals missed by 0.4 eV per atom on average, and a compound carries its elements' errors in proportion.", "The states at the Fermi level are averaged over about 0.1 eV.", "The formation energy is relative to bcc Mo, hcp Zn and diamond Si.", "Our list of phases has no other structure of this formula, so none was compared."], "structure": {"cell": {"a": 4.903}, "sites": [["Mo", "6f", 0.2514, 0, 0.5], ["Zn", "1a", 0, 0, 0], ["Si", "1b", 0.5, 0.5, 0.5]], "relaxed_in": "r²SCAN", "before_relaxation": {"source": "a calculated one, made by putting other elements into a structure from the Materials Project or the Crystallography Open Database and relaxing it with the learned potential PET-OMat", "space_group": "Pm-3", "cell": {"a": 4.924}, "sites": [["Mo", "6f", 0.2521, 0, 0.5], ["Zn", "1a", 0, 0, 0], ["Si", "1b", 0.5, 0.5, 0.5]]}}, "values": {"formation_energy_eV_per_atom": -0.174, "energy_above_hull_meV_per_atom": 3, "cohesive_energy_eV_per_atom": 5.16, "band_gap_eV": 0.0, "states_at_fermi_level_per_eV_per_atom": 0.4, "unenhanced_sommerfeld_coefficient_mJ_per_K2_per_mol_of_atoms": 0.95, "density_g_per_cm3": 9.42, "volume_Å3_per_atom": 14.74, "magnetic_order": "none", "dimensions_of_bonding": 3, "is_polar": false, "nearest_neighbours_Å": {"Mo–Mo": 2.44, "Mo–Si": 2.74, "Mo–Zn": 2.74}, "neighbours": {"Mo": "10 Mo (1 at 2.44, 1 at 2.47 and 8 at 3.00 Å), 2 Si at 2.74 Å and 2 Zn at 2.74 Å", "Zn": "12 Mo at 2.74 Å [icosahedron]", "Si": "12 Mo at 2.74 Å [icosahedron]"}, "lowest_mixture_of_other_formulas": [{"formula": "Mo3Si", "space_group": "Pm-3n", "share_of_atoms": 0.5, "formation_energy_eV_per_atom": -0.329, "structure_is_from": "the Materials Project"}, {"formula": "Mo", "share_of_atoms": 0.333}, {"formula": "MoZn3", "space_group": "Pm-3m", "share_of_atoms": 0.167, "formation_energy_eV_per_atom": -0.078, "structure_is_from": "OQMD"}], "energy_above_that_mixture_meV_per_atom": 3}, "notes_on_the_results": {"notes": ["No lower state came from starting with parallel spins."]}, "run_times": {"relaxation_and_ground_state": ["The learned potential PET-MAD, first guess at the structure, which DFT may not use (8 atoms): 13 s on 4 vCPUs (AMD EPYC).", "r²SCAN single point, 5 runs (8 atoms): from 5 s (250 k-points, light settings) to 10 s (250 k-points, spin-polarised, light settings) on 4 vCPUs (AMD EPYC), summing to 37 s.", "r²SCAN relaxation (8 atoms, 432 k-points, 5 steps): 11 s on 4 vCPUs (AMD EPYC).", "r²SCAN single point with band energies (8 atoms, 432 k-points, bands at 121 k-points): 13 s on 4 vCPUs (AMD EPYC).", "Together these used 4.9 vCPU-minutes."]}}